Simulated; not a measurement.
{"formula": "NiCr15O24", "space_group": "R3", "property": "magnetic ground state among collinear orders", "method": {"name": "r²SCAN+U (U = 2.4 eV on Ni and 1 eV on Cr)", "program": "dft", "known_error": "On oxides and halides with a U in our tests, it told rightly whether a magnet has a net moment or is an antiferromagnet in 158 of 184, missed measured ordered moments by 0.3 μB on average, and gave an order to 10 of 11 that really have none. Its competing phases and elements may have used any of our builds. Put on one zero, their energies agreed within 0.13 meV per atom in nine of ten, but about one magnetic run in fifty ended in another state."}, "notes": ["The moments are spins alone, and a site's is that within a sphere whose radius is about 0.4 of its atom's shortest bond.", "A label such as Cr1 counts that element's sites, in the structure's order.", "The polarisation is averaged over about 0.1 eV."], "caution": "Some of these results are doubtful; see the notes after them.", "values": {"magnetic_order": "ferrimagnetic", "kind_of_order_is_decided_in_this_method": true, "net_moment_μB_per_formula_unit": 4.0, "magnetisation_T": 0.12, "site_moments_μB": {"Ni": 1.55, "Cr1": 2.34, "Cr2": -2.4, "Cr3": 2.39, "Cr4": -2.37, "Cr5": -2.4, "Cr6": 2.32, "Cr7": 2.33}, "spin_polarisation_at_fermi_level_percent": 100, "whole_band_gap_of_the_insulating_spin_eV": 3.06, "list_of_orders": [{"order": "the ground state's order (spins opposed in none of the Cr1–Ni pairs at 2.68 Å, all of the Cr4–Cr6 pairs at 2.70 Å, all of the Cr2–Cr3 pairs at 2.70 Å, all of the Cr5–Cr7 pairs at 2.71 Å, none of the Cr6–Ni pairs at 2.90 Å, none of the Cr1–Cr6 pairs at 3.62 Å, all of the Cr4–Ni pairs at 3.65 Å and all at 3.68 Å)", "energy_meV_per_magnetic_atom": -17.7}, {"order": "spins opposed in none of the Cr1–Ni pairs at 2.68 Å, all of the Cr4–Cr6 pairs at 2.70 Å, all of the Cr2–Cr3 pairs at 2.70 Å, all of the Cr5–Cr7 pairs at 2.71 Å, 1/3 of the Cr6–Ni pairs at 2.90 Å, 1/3 of the Cr1–Cr6 pairs at 3.62 Å, 2/3 of the Cr4–Ni pairs at 3.65 Å and 2/3 at 3.68 Å", "energy_meV_per_magnetic_atom": -13.3}, {"order": "spins opposed in none of the Cr1–Ni pairs at 2.68 Å, all of the Cr4–Cr6 pairs at 2.70 Å, none of the Cr2–Cr3 pairs at 2.70 Å, all of the Cr5–Cr7 pairs at 2.71 Å, none of the Cr6–Ni pairs at 2.90 Å, none of the Cr1–Cr6 pairs at 3.62 Å, all of the Cr4–Ni pairs at 3.65 Å and all at 3.68 Å", "energy_meV_per_magnetic_atom": -12.1}, {"order": "spins opposed in all of the Cr1–Ni pairs at 2.68 Å, all of the Cr4–Cr6 pairs at 2.70 Å, all of the Cr2–Cr3 pairs at 2.70 Å, all of the Cr5–Cr7 pairs at 2.71 Å, none of the Cr6–Ni pairs at 2.90 Å, all of the Cr1–Cr6 pairs at 3.62 Å, all of the Cr4–Ni pairs at 3.65 Å and all at 3.68 Å", "energy_meV_per_magnetic_atom": -10.5}, {"order": "Cr opposed to Ni (spins opposed in all of the Cr1–Ni pairs at 2.68 Å, none of the Cr4–Cr6 pairs at 2.70 Å, none of the Cr2–Cr3 pairs at 2.70 Å, none of the Cr5–Cr7 pairs at 2.71 Å, all of the Cr6–Ni pairs at 2.90 Å, none of the Cr1–Cr6 pairs at 3.62 Å, all of the Cr4–Ni pairs at 3.65 Å and all at 3.68 Å)", "energy_meV_per_magnetic_atom": -0.3}, {"order": "parallel spins", "energy_meV_per_magnetic_atom": 0}]}, "structure": {"cell": {"a": 9.925, "c": 13.615}, "sites": [["Ni", "3a", 0, 0, 0.005], ["Cr", "3a", 0, 0, 0.2002], ["Cr", "3a", 0, 0, 0.5073], ["Cr", "3a", 0, 0, 0.7028], ["Cr", "9b", -0.0004, 0.4996, 0.5078], ["Cr", "9b", 0.0005, 0.5001, 0.0076], ["Cr", "9b", 0.002, 0.5013, 0.7027], ["Cr", "9b", 0.1663, 0.8323, 0.5366], ["O", "9b", 0.0029, 0.1567, 0.1071], ["O", "9b", 0.0005, 0.653, 0.1049], ["O", "9b", 0.0015, 0.3475, 0.6054], ["O", "9b", 0.0133, 0.1808, 0.4384], ["O", "9b", 0.0135, 0.8288, 0.938], ["O", "9b", 0.1529, 0.1529, 0.605], ["O", "9b", 0.1672, 0.4862, 0.4387], ["O", "9b", 0.1681, 0.6808, 0.9385]], "relaxed_in": "r²SCAN+U (U = 2.4 eV on Ni and 1 eV on Cr)", "starting_structure": "a calculated one from the Open Quantum Materials Database"}, "ground_state": {"method": "r²SCAN+U", "program": "dft", "energy_above_hull_meV_per_atom": 12}, "notes_on_the_results": {"notes": ["By their coarse meshes of k-points, the list's energies can be several meV off.", "Spins are opposed in all of the Cr4–Cr6 pairs at 2.65 Å and in none of the Cr1–Ni pairs at 2.66 Å.", "This is the lowest state found from 70 collinear starts. The list's distances and energies, per Ni or Cr atom, are from rougher runs with fewer k-points, on the structure relaxed from parallel spins. With the two compared states relaxed and with the full k-points, this state lies 27 meV per Ni or Cr atom below parallel spins. The list leaves out further states, from −11.9 up.", "The electrons with a U may settle in several states, and this is the lowest that a search found in this cell.", "The ground state's Fermi level lies less than 0.1 eV below a gap of about 2.7 eV, with 1 hole between them for every 40 atoms. A functional without exact exchange, or a high symmetry, can spread out a carrier that the real crystal traps. It is a half-metal, with its gap in the minority spin.", "The crystal comes out as a metal with its U, which suits insulators: a U favours moments, and an order of charges or orbitals that would open a gap can be missed."]}}